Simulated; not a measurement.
{"formula": "Fe4O5", "space_group": "Cmcm", "property": "surface energy and band edges", "of": {"face": "(0 0 1)", "terminations": ["O, with Fe at 0.45 Å and O at 0.90 Å beneath it as cut", "Fe, with O at 0.41 Å and FeO at 1.69 Å beneath it as cut"]}, "method": {"name": "r²SCAN+U (U = 2.5 eV on Fe) on a slab, with HSE06 for the band edges that are marked so", "program": "dft", "known_error": "Magnets with a gap are untested, and on ten faces of other crystals ionisation energies were on average 0.8 eV too low in r²SCAN and 0.4 eV off in HSE06, and up to 1.7 and 1.1 too low. No slab in those tests had a U."}, "notes": ["Those differ slightly, which adds to the error of any difference between the runs, and can by itself fail a check.", "The slab was started in the crystal's magnetic order, and no other was tried at the face.", "The moments are sizes, for each element's outermost atoms, however deep those lie. Each is within a sphere whose radius is about 0.4 of its atom's shortest bond, so a change in that bond at the face changes the value by that alone.", "The cut breaks 27.9 Fe–O (2.03 to 2.17 Å) bonds per nm², for the two new faces together.", "The slab's two sides differ, so its energy and stress are their means, and any pair of numbers is in the order of the terminations.", "The slab is bare and stoichiometric. A learned potential (PET-OMat) chose its cut and starting positions, from which r²SCAN+U relaxed it, with its middle held. A reconstruction may have been missed.", "The remaining notes are on the crystal's structure and ground state.", "In our tests on oxides, the gap in r²SCAN with a U missed measured ones by 0.5 eV on average, and was about as often too wide as too narrow.", "r²SCAN+U can choose the wrong magnetic order, or give one to a crystal that really has none."], "caution": "Some of these results are doubtful; see the notes after them.", "values": {"mean_surface_energy_J_per_m2": 1.14, "ionisation_energy_eV": [5.55, 5.64], "electron_affinity_eV": [4.59, 4.67], "ionisation_energy_hse06_eV": [5.69, 5.73], "electron_affinity_hse06_eV": [4.24, 4.29], "mean_tensile_surface_stress_averaged_over_directions_N_per_m": -1.0, "outer_atoms_move_out_from_slab_middle_A": [{"O": -0.1}, {"Fe": -0.49}], "moment_within_spheres_of_topmost_atoms_μB": [{"Fe": 3.76}, {"Fe": 3.27}], "their_moment_within_spheres_in_the_crystal_μB": [{"Fe": 3.96}, {"Fe": 3.41}]}, "structure": {"cell": {"a": 2.885, "b": 9.946, "c": 12.593}, "sites": [["Fe", "4a", 0, 0, 0], ["Fe", "4c", 0, 0.4944, 0.25], ["Fe", "8f", 0, 0.2625, 0.6156], ["O", "4c", 0, 0.8458, 0.25], ["O", "8f", 0, 0.0793, 0.1484], ["O", "8f", 0, 0.3654, 0.0358]], "relaxed_in": "r²SCAN+U (U = 2.5 eV on Fe)", "starting_structure": "a measured one from the Crystallography Open Database", "slab": {"atoms": 72, "thickness_A": 25.2, "surface_cell": {"a": 5.17, "b": 5.77, "gamma": 74.0}}}, "ground_state": {"method": "r²SCAN+U", "program": "dft", "energy_above_hull_meV_per_atom": 68, "magnetic_order": "antiferromagnetic", "kind_of_order_is_decided_in_this_method": false}, "notes_on_the_results": {"notes": ["Relaxing forms new Fe–O bonds of 2.12 Å in place of severed ones.", "It moves Fe atoms by up to 1.5 Å, so the values are of a face that has rearranged, and may no longer end as it was cut.", "In HSE06 the crystal and the slab may have their open shells in different states, so its band edges are less sure.", "In the slab's middle, the orbitals that have a U started from the crystal's own filling. Near its faces they went on from a thinner slab's, which had started from that too. The free atoms were slightly shaken. Some or all of the outer Fe ions ended in another filling than the crystal's. The outer ions' other fillings weren't searched, and one may lie lower.", "Another cut of this face, which the learned potential puts about as low or lower, wasn't calculated to the end or failed a check.", "The remaining notes are on the crystal's structure and ground state.", "An atom of Fe has a shortest bond of 2.03 Å, against 2.20 in the starting structure.", "The lowest calculated mixture of competing phases rests on the fitted energy of Fe, with which that metal's compounds are usually off by 0.1 eV for each of its atoms, and seldom by over 0.3. Alloys and other metal-rich compounds of Fe are left out in r²SCAN+U, and one of them might lower the mixture.", "The magnetic order is undecided, since the lowest states are too close to rank with confidence.", "In its magnetic order, a distortion shifts atoms by up to 0.03 Å, which is averaged out in the structure that is given."]}, "run_times": {"this_property": ["The learned potential PET-OMat, first guess at the structure, which DFT may not use (36 atoms): 13 s on 4 vCPUs (AMD EPYC).", "The learned potential PET-OMat, screening and relaxations of candidate slabs, 5 runs: from 9 s (at most 96 atoms) to 17 min (at most 191 atoms, 12 faces) on 16 vCPUs (AMD EPYC), summing to 27 min.", "r²SCAN+U relaxation in a fixed cell, 7 runs (spin-polarised): from 4.7 min (36 atoms, 90 k-points, 6 steps) to 52 min (108 atoms, 8 k-points, cell with vacuum, 33 steps) on 16 vCPUs, summing to 1.8 h.", "r²SCAN+U relaxation in a fixed cell (180 atoms, 8 k-points, spin-polarised, cell with vacuum, 7 steps): 13 min on 32 vCPUs (AMD EPYC).", "r²SCAN+U single point, 12 runs (spin-polarised): from 26 s (36 atoms, 90 k-points) to 11 min (72 atoms, 30 k-points, cell with vacuum) on 16 vCPUs (AMD EPYC), summing to 34 min.", "r²SCAN+U single point, 2 runs (spin-polarised, cell with vacuum): 8.4 min (180 atoms, 15 k-points) and 15 min (72 atoms, 110 k-points) on 32 vCPUs (AMD EPYC).", "r²SCAN+U single point with band energies (180 atoms, 15 k-points, bands at 17 k-points, spin-polarised, cell with vacuum): 14 min on 32 vCPUs (AMD EPYC).", "r²SCAN+U single point with band energies, 3 runs (spin-polarised): from 12 s (36 atoms, 20 k-points, bands at 1 k-point) to 6.7 min (72 atoms, 30 k-points, bands at 38 k-points, cell with vacuum) on 16 vCPUs (AMD EPYC), summing to 7.2 min.", "HSE06 single point with band energies (36 atoms, 20 k-points, bands at 4 k-points, spin-polarised): 2.0 min on 16 vCPUs (AMD EPYC).", "PBEsol+U single point, 2 runs (36 atoms, 10 k-points, spin-polarised): 28 to 42 s each on 4 vCPUs (Intel Xeon).", "PBEsol+U search for the lowest filling of the orbitals (36 atoms, 10 k-points, spin-polarised, light settings): 41 s on 16 vCPUs (AMD EPYC).", "HSE06 single point with band energies (36 atoms, 20 k-points, bands at 4 k-points, spin-polarised): 19 min on 16 vCPUs (AMD EPYC).", "HSE06 single point, with its SCF unconverged, 2 runs (108 atoms, 6 k-points, spin-polarised, cell with vacuum): 76 min to 2.4 h each on 32 vCPUs (Intel Xeon).", "HSE06 single point, with its SCF unconverged (36 atoms, 12 k-points, spin-polarised, cell with vacuum): 3.6 min on 16 vCPUs (AMD EPYC).", "r²SCAN+U relaxation in a fixed cell (36 atoms, 20 k-points, spin-polarised, cell with vacuum, 7 steps): 15 min on 16 vCPUs (AMD EPYC).", "HSE06 single point (36 atoms, 12 k-points, spin-polarised, cell with vacuum): 46 min on 16 vCPUs (AMD EPYC).", "r²SCAN+U single point, with its SCF unconverged, 2 runs (72 atoms, 30 k-points, spin-polarised, cell with vacuum): 2.2 h each on 16 vCPUs (AMD EPYC).", "r²SCAN+U single point, out of memory (72 atoms, 30 k-points, spin-polarised, cell with vacuum): 7 s on 32 vCPUs (AMD EPYC).", "Together these used 282 vCPU-hours.", "These runs were for 5 cuts of its faces together."]}}